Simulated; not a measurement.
{"formula": "VPt", "space_group": "Pmma", "property": "core-level shift in X-ray photoemission", "of": {"line": "V 2p", "reference": "vanadium, in space group 229"}, "method": {"name": "r²SCAN without spin–orbit coupling, with a core electron lifted to the Fermi level on one atom in a supercell of 48 atoms, and the valence electrons relaxed (ΔSCF). Our own script subtracts the reference crystal's result", "program": "VASP 6.6.1", "known_error": "Our only tests on magnets were ten lines of Fe, Co, Ni, NiO, Co₃Sn₂S₂, CuBi₂O₄ and VN (to which r²SCAN gives moments), of which divalent Cu's lay 1.5 eV below the measured one, and the others from 0.7 below to 0.4 above, while in ionic oxides without moments most lines were about 1 eV too high."}, "notes": ["A positive shift is a higher binding energy than the reference's. The initial-state part is from the level's depth in the ground state, and the screening part is positive where the hole is screened less well than in the reference. Satellites, vibrations and surfaces are left out.", "The level's depth is from the crystal's own cell, and the screening part from two runs of the supercell with the same settings, with the hole and without. There the hole's atom is a species of its own, and the others may have softer PAW files.", "The reference was calculated at its measured structure.", "The remaining notes are on the crystal's structure and ground state.", "r²SCAN can give a metal moments that are too large, or that the real one lacks, and can choose the wrong order."], "values": {"binding_energy_from_the_fermi_level_eV": 512.25, "binding_energy_shift_eV": 0.15, "initial_state_part_eV": 0.55, "screening_part_eV": -0.4, "counted_from": "the Fermi level", "reference_counted_from": "the Fermi level"}, "structure": {"cell": {"a": 4.456, "b": 2.699, "c": 4.769}, "sites": [["V", "2e", 0.25, 0, 0.1725], ["Pt", "2f", 0.25, 0.5, 0.6766]], "relaxed_in": "r²SCAN", "starting_structure": "a calculated one from the Materials Project"}, "ground_state": {"method": "r²SCAN", "program": "our DFT code", "energy_above_hull_meV_per_atom": 0, "magnetic_order": "antiferromagnetic"}, "notes_on_the_results": {"notes": ["The spins were started in the crystal's antiferromagnetic order. The reference, vanadium, is calculated with no moments allowed, so any shift includes what the moments themselves do. The calculated moment on V, if it is real, would split the line into a multiplet. That is left out, since the level is averaged over both spins, so a spectrum's tallest peak may lie elsewhere. The hole changes its atom's valence moment from 1.4 to 3.0 μB. A real line then has satellites, and this is the energy of its best screened part."]}, "run_times": {"this_property": ["VASP, r²SCAN ground state with its core levels, 2 runs: 14 s (1 atom, 25×25×25 k-mesh) and 7.7 min (8 atoms, 768 k-points, spin-polarised) on 16 vCPUs (AMD EPYC).", "VASP, r²SCAN ΔSCF core-level binding energy from a ground state and a core-hole run, 2 runs: 2.9 min (27 atoms, 4×4×4 k-mesh) and 1.8 h (48 atoms, 36 k-points, spin-polarised) on 16 vCPUs (AMD EPYC).", "Together these used 32 vCPU-hours.", "Its runs, timed or not, include those on its reference."]}}